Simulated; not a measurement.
{"formula": "C12H7BrN2O2S", "space_group": "P-1", "property": "refractive index and optical absorption", "method": {"name": "r²SCAN+rVV10 by independent particles, moved to HSE06's gap, without excitons, local fields, phonons or spin–orbit coupling", "program": "dft", "known_error": "In our tests on three crystals of molecules or rare-gas atoms the refractive index was 6 to 9% too high, partly because their relaxed cells are denser than the measured ones."}, "notes": ["Local fields, which are strong in a molecule or a molecular ion, would lower the index most along its bonds, and can halve the birefringence, though they hardly changed a carbonate's.", "The onsets rest on HSE06's gap, which is too narrow in such crystals, and leave out excitons, which lower a real edge and so take back much of that error, or reverse it. In our two tests, that gap lay 0.3 and 0.4 eV above the measured edge of absorption.", "Coordinates of k are in the reciprocal axes of the conventional cell.", "The remaining notes are on the crystal's structure and ground state.", "In a crystal of molecules, the gap in r²SCAN+rVV10 was typically 35 to 45% narrower than by G₀W₀ in our tests."], "values": {"refractive_index_at_long_wavelengths": 1.86, "electronic_permittivity": 3.47, "refractive_index_at_589_nm": 1.92, "refractive_index_at_589_nm_by_polarisation": {"at 17° from a": 1.77, "at 22° from c": 1.92, "at 47° from b": 2.07}, "birefringence_at_long_wavelengths": 0.275, "birefringence_at_589_nm": 0.302, "abbe_number": 19, "onset_of_direct_absorption_at_1_per_μm_eV": 3.37, "onset_above_band_gap_eV": 0.07, "onset_of_direct_absorption_at_10_per_μm_eV": 4.43, "direct_absorption_at_589_nm_per_μm": 0, "efficiency_of_an_ideal_solar_cell_0.5_μm_thick_by_direct_absorption_percent": 1.1}, "structure": {"cell": {"a": 7.246, "b": 8.568, "c": 9.646, "alpha": 108.58, "beta": 93.43, "gamma": 96.13}, "sites": [["C", "2i", 0.0792, 0.3697, 0.0996], ["C", "2i", 0.1506, 0.833, 0.9729], ["C", "2i", 0.1541, 0.1017, 0.3419], ["C", "2i", 0.1655, 0.9469, 0.3592], ["C", "2i", 0.2193, 0.7409, 0.8484], ["C", "2i", 0.2259, 0.2492, 0.4529], ["C", "2i", 0.2477, 0.9466, 0.492], ["C", "2i", 0.2782, 0.8066, 0.5459], ["C", "2i", 0.3093, 0.2469, 0.5865], ["C", "2i", 0.3164, 0.0942, 0.6043], ["C", "2i", 0.3873, 0.0524, 0.7337], ["C", "2i", 0.395, 0.7841, 0.7873], ["H", "2i", 0.0863, 0.107, 0.2404], ["H", "2i", 0.1102, 0.8327, 0.2722], ["H", "2i", 0.2225, 0.9494, 0.0472], ["H", "2i", 0.2155, 0.3675, 0.4366], ["H", "2i", 0.3662, 0.3603, 0.6736], ["H", "2i", 0.455, 0.6738, 0.7265], ["H", "2i", 0.4966, 0.8605, 0.8779], ["O", "2i", 0.2408, 0.6579, 0.4846], ["O", "2i", 0.4525, 0.1428, 0.8548], ["N", "2i", 0.0184, 0.2298, 0.9973], ["N", "2i", 0.3628, 0.8788, 0.6892], ["S", "2i", 0.0621, 0.5663, 0.761], ["Br", "2i", 0.2999, 0.5047, 0.099]], "relaxed_in": "r²SCAN+rVV10", "starting_structure": "a measured one from the Crystallography Open Database"}, "ground_state": {"method": "r²SCAN+rVV10", "program": "dft", "energy_above_hull_meV_per_atom": 292, "magnetic_order": "none"}, "notes_on_the_results": {"notes": ["Every transition is moved up by 0.81 eV, which makes the least direct gap 3.37 eV, as in HSE06. The band gap in HSE06 is 3.30 eV, and without phonons nothing is absorbed between the two.", "The transition across r²SCAN+rVV10's least direct gap, at a point near k = (−0.19, 0.46, 0.15), is weak: its Kane energy 2|p|²/m is 0.04 eV, as a mean over polarisations. The first transition at that point whose mean Kane energy is 1 eV or more lies 1.63 eV higher.", "Some polarisation reaches 1 per μm at 3.37 eV, and at 4.34 eV all of them do, a spread of 0.97 eV. The first polarisation lies at 27° from c and the last at 22° from a, 86° apart. In between, the strongest absorption falls back to 0.01 per μm, at 4.03 eV.", "Up to 10 eV, the mean ε₂, smoothed by 0.1 eV, has 5 peaks, of which the lowest in energy and the most prominent are 4.4 at 5.2 eV, 2.5 at 6.6 eV, 1.8 at 7.8 eV and 3.0 at 9.8 eV."]}, "run_times": {"this_property": ["HSE06 single point with band energies (50 atoms, 24 k-points, bands at 5 k-points): 70 s on 32 vCPUs (Intel Xeon).", "r²SCAN+rVV10 single point with independent-particle optics (50 atoms, 36 k-points, 220 bands, k·p interpolation between the k-points): 38 s on 16 vCPUs (AMD EPYC).", "r²SCAN+rVV10 single point with independent-particle optics (50 atoms, 36 k-points, 1 k-point for the optics, 73 empty bands): 35 s on 16 vCPUs (Intel Xeon).", "Together these used 57 vCPU-minutes."]}}